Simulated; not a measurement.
{"formula": "LaTa2O6", "space_group": "C2/m", "property": "orbital make-up of the electronic states", "method": {"name": "r²SCAN, with Löwdin's projections of the states", "program": "our DFT code", "known_error": "In our tests on 61 crystals, our DFT code and VASP agreed within 0.05 eV on a centre and 1 point on a share nine times in ten, but another choice of orbitals often changes a share by 10 to 60% of itself, and typically moves a centre by 0.1 eV, or by 0.3 for an early metal's d and 0.7 for a metal's p."}, "notes": ["Our DFT code projects the states on free atoms' orbitals, made orthogonal by Löwdin's method, and our own script averages over energy, so counts and shares are approximate.", "A shell's centre is the mean energy of the middle 80% of its filled states, over all its element's atoms, and its marks are the means around their 10% and 90% points. Its count includes its share of the bonds, so a formally empty shell has one too.", "What a shell has below the lowest energy that is counted, as in the 2s bands of N, O and F, is left out, so its count can be short.", "Energies are from the Fermi level, and states are counted down to −12 eV. A shell may have gaps between its marks, so its centre is a mean and needn't be a level. Weight in a distant band can pull a mark far out, and the centre too.", "Densities of states are of both spins, and are converged to about 5%, except beside narrow peaks and in dips. Those at the Fermi level are averaged over about 0.1 eV, so beside a steep edge they take in its tail.", "The rest of the states lies in shells that aren't named, such as most elements' outer s, or in no orbital, as between the atoms. Most metals' empty p shells aren't projected on, so their neighbours' counts and shares take in part of that weight.", "The d shell of La is wide enough to take in part of the neighbours' states, so its weight in the filled states and at the Fermi level can be too high.", "The f shell of La is empty in the free atom, so its count is mixed in from other states, and its weight in the filled states and at the Fermi level depends much on the projection.", "These states are calculated without spin–orbit coupling, which would split Ta 5d."], "values": {"filled_shells": {"La 5d": {"electrons_per_atom": 1.0, "centre_eV": -6.17, "lower_mark_eV": -7.8, "upper_mark_eV": -4.6}, "La 4f": {"electrons_per_atom": 0.2, "centre_eV": -4.98, "lower_mark_eV": -6.8, "upper_mark_eV": -4.0}, "Ta 5d": {"electrons_per_atom": 2.5, "centre_eV": -6.53, "lower_mark_eV": -8.4, "upper_mark_eV": -1.4}, "O 2p": {"electrons_per_atom": 4.8, "centre_eV": -5.85, "lower_mark_eV": -8.0, "upper_mark_eV": -4.3}}, "states_at_the_fermi_level_per_eV_per_atom": 0.064, "mean_states_per_eV_per_atom_in_ranges_from_the_fermi_level": {"−1.5 to 0 eV": 0.074, "−0.3 to 0 eV": 0.074, "0 to 0.3 eV": 0.061, "0 to 1.5 eV": 0.26}, "shares_at_the_fermi_level_percent": {"Ta 5d": 74, "O 2p": 21, "La 5d": 1, "La 4f": 1, "the rest": 4}, "states_at_the_fermi_level_per_eV_per_atom_of_its_element": {"La 5d": 0.006, "La 4f": 0.003, "Ta 5d": 0.21, "O 2p": 0.02}}, "structure": {"cell": {"a": 9.59, "b": 4.053, "c": 7.266, "beta": 114.95}, "sites": [["La", "2a", 0, 0, 0], ["Ta", "4i", 0.183, 0, 0.5949], ["O", "4i", 0.0108, 0, 0.6779], ["O", "4i", 0.3072, 0, 0.4074], ["O", "4i", 0.3426, 0, 0.8602]], "relaxed_in": "r²SCAN", "starting_structure": "a calculated one from the Alexandria database"}, "ground_state": {"method": "r²SCAN", "program": "our DFT code", "energy_above_hull_meV_per_atom": 87, "magnetic_order": "none"}, "notes_on_the_results": {"notes": ["Within 1.5 eV of the Fermi level the density of states, per eV and atom and averaged over about 0.1 eV, is highest (0.91) at the upper end of that range. Unaveraged, it is under 0.002, as in a gap or a very light band, from about −3.75 to −1.10 eV."]}, "run_times": {"this_property": ["Our DFT code, r²SCAN single point with density of states (9 atoms, 10×10×10 k-mesh, 19×19×19 k-mesh for the density of states): 67 s on 16 vCPUs (AMD EPYC)."]}}